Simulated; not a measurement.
{"material": "amorphous SiO₂/largely crystalline HfO₂ with an oxide layer of 75% P and 25% Li", "family": "dipole layers between amorphous silica and largely crystalline hafnia", "design": {"dopant": "Li", "codopant": "P", "share": 75}, "added_cations_1e14_per_cm2": {"Li": 1.81, "P": 5.44}, "method": "Learned potentials made this structure. NEP89 quenched the two films, and PET-MAD relaxed them, and then, with every mass set to 25 u, melted the middle of the stack at 5000 K, held it at 3200 K for 4.5 ps, cooled it to 1400 K in 9 ps and then to 100 K, and relaxed it. r²SCAN at 500 eV (PAW, Γ point, dipole correction) then relaxed it for up to 12 steps, towards 0.12 eV/Å. Atoms tagged 0 stayed where the potentials put them, and those tagged 2 moved as one body. The undoped stacks' and crystalline oxides' values were calculated beforehand in the DFT code, with the same PAW files. A threshold shift is the vacuum step of a blank, which is the same stack with a layer of HfO₂, less this stack's. In trials with P alone, no chain of bonds joined the silica to the hafnia in 3 of 16 cells. The shift of such a cell is that of two separate faces with the oxide between them, and not of a bonded gate stack.", "check_against_measurements": "This method missed its check: for six elements, differences between mean shifts were 0.32 V off, where 0.25 was allowed and predicting no change gives 0.44. That supports a large change's direction, and not its size. The other quantities are unchecked. No measured shift was compared for Li. No measured shift was compared for P.", "limits": "There is no silicon channel, gate metal or fixed charge, and the layer was put at the interface by hand. The potentials have no explicit long-range electrostatics. PET-MAD's energies favour large dipoles more than r²SCAN's do, so it probably exaggerates differences between layers. The slab's free faces can set its gap. The melt's height is fixed by an assumed volume for each oxide, which the added thickness mostly repeats.", "note": "This is one small glass. Its step scatters from glass to glass by 0.6 to 1.2 V, depending on the layer, so only the mean of many is a prediction. A state's shares are as the DFT code divides it among the atoms, and another division would give other shares.", "zero_of_the_shifts": "The blank only adds HfO₂ to HfO₂, which should shift nothing, yet its vacuum step lies 0.26 ± 0.05 V from that of the stack with no layer, for an unknown cause. So the zero of these shifts is unsure by about that much, and those from the blank were mostly more negative than the measured ones.", "threshold_shift_of_all_cells_V": {"mean": -0.681, "standard_error": 0.123, "cells": 127, "mean_from_the_stack_with_no_layer": -0.417}, "r2SCAN": {"vacuum_step_hafnia_less_silica_eV": -1.258, "slab_gap_eV": 4.11, "highest_filled_state_shares": {"O": 0.96, "Si": 0.0, "Hf": 0.01, "P": 0.02, "Li": 0.01}, "lowest_empty_state_shares": {"O": 0.39, "Si": 0.0, "Hf": 0.61, "P": 0.0, "Li": 0.0}, "threshold_shift_V": -0.131, "largest_force_left_eV_per_angstrom": 0.112, "dopants": {"Li": {"effective_coordination_number": 2.67, "oxygen_bond_angstrom": 1.888, "share_of_its_oxygens_on_Si": 0.5, "share_of_its_oxygens_on_Hf": 0.0}, "P": {"effective_coordination_number": 3.95, "oxygen_bond_angstrom": 1.536, "share_of_its_oxygens_on_Si": 0.04, "share_of_its_oxygens_on_Hf": 0.88}}, "Si_O_Si_bridges": 47, "oxygens_on_one_Si": 2, "O_O_bonds": 0}, "structure_from_the_learned_potentials": {"cell_angstrom": [10.5, 10.5, 30.0], "elements": "O O O Si O O Si Si O O O O O O Si O O Si Si O O O Si O O Si Si Si Si O O O Si Si O O O O O O O O O Si O Si O O O O O O Si Si Si O Si O Si O Si O O Si O Si Si O O O O O O O Hf O O O Hf O O O Hf O O O O Hf Hf Hf O Hf Hf Hf O Hf Hf O Hf O Hf Hf O O O Hf Hf O O O O O Hf O O O Hf O O O Hf Hf O Hf O Hf Hf O O O O O O O O O Hf O O O O O O O O O P O O O O O O P P P O O O O Li O O P O Li O P", "tags": "001010111011001110000110000011110101011110001100110011000111111100001100212122211211121222112121112111212212211112122212222121111112221122221212111111111111111111111111", "positions_angstrom": [[1.993, 1.491, 9.009], [4.124, 2.274, 7.612], [1.99, 9.355, 12.356], [9.264, 4.665, 6.088], [8.62, 8.74, 9.976], [5.684, 2.677, 5.58], [4.809, 10.051, 9.649], [3.702, 4.102, 11.305], [8.208, 0.743, 10.525], [8.797, 4.752, 7.642], [7.61, 8.341, 12.378], [0.912, 5.782, 9.869], [2.145, 7.383, 8.072], [10.11, 0.345, 8.764], [6.461, 5.328, 10.708], [10.005, 9.34, 12.089], [3.458, 3.66, 9.782], [0.971, 0.713, 8.001], [4.201, 2.12, 6.006], [4.209, 0.537, 5.644], [8.827, 8.846, 6.097], [3.922, 2.741, 12.15], [8.719, 10.255, 9.344], [0.707, 1.694, 6.719], [6.186, 9.282, 6.077], [2.077, 8.446, 6.839], [9.853, 7.606, 6.407], [4.667, 9.713, 6.465], [4.797, 1.438, 11.77], [4.182, 7.989, 12.774], [7.678, 4.879, 11.687], [6.601, 4.595, 9.268], [0.854, 7.152, 9.036], [8.943, 3.887, 11.428], [7.365, 2.613, 7.711], [5.033, 5.028, 11.373], [4.688, 10.034, 8.053], [3.643, 9.219, 10.384], [0.785, 6.959, 12.263], [0.872, 8.376, 10.1], [4.274, 0.134, 12.552], [10.065, 7.369, 8.033], [2.804, 2.816, 5.433], [7.881, 3.848, 8.629], [4.75, 1.099, 10.167], [7.852, 1.32, 12.002], [1.689, 9.894, 7.444], [1.978, 3.761, 7.71], [10.331, 4.543, 11.862], [6.639, 6.903, 10.438], [3.549, 8.567, 6.164], [7.71, 10.076, 8.1], [3.577, 9.225, 12.033], [1.015, 5.553, 11.488], [2.926, 2.761, 8.579], [8.186, 3.61, 5.414], [1.425, 3.113, 6.325], [6.164, 9.427, 10.316], [8.764, 9.308, 13.08], [8.091, 0.253, 13.193], [7.262, 8.336, 10.745], [8.812, 2.564, 12.322], [6.33, 1.817, 12.107], [0.813, 8.495, 11.708], [9.304, 6.249, 5.671], [7.235, 2.443, 6.089], [7.643, 9.903, 6.49], [7.726, 0.898, 5.798], [8.866, 3.453, 9.858], [2.441, 4.918, 11.878], [0.268, 4.088, 5.754], [0.856, 7.983, 5.856], [8.252, 4.818, 24.533], [4.127, 8.16, 20.916], [1.708, 3.065, 24.157], [9.438, 1.192, 20.998], [8.25, 1.318, 24.529], [0.236, 10.066, 22.772], [9.623, 8.315, 23.058], [3.937, 1.324, 20.893], [7.047, 8.398, 20.628], [0.234, 3.067, 22.77], [6.638, 0.168, 17.359], [1.578, 1.474, 19.871], [9.059, 4.818, 20.913], [2.959, 10.073, 22.574], [0.868, 6.96, 19.414], [1.708, 10.066, 24.159], [1.709, 6.564, 24.153], [6.959, 6.566, 24.161], [0.57, 2.768, 16.652], [2.947, 3.094, 20.388], [4.374, 8.318, 23.055], [2.644, 10.353, 20.41], [3.003, 8.318, 24.525], [7.852, 10.337, 20.416], [5.366, 8.142, 19.332], [6.219, 6.325, 19.5], [6.955, 3.065, 24.158], [1.528, 4.71, 20.566], [8.296, 2.774, 20.482], [3.834, 5.103, 17.31], [0.56, 1.317, 24.585], [3.549, 9.563, 18.735], [3.003, 4.815, 24.524], [9.622, 1.316, 23.058], [0.217, 1.162, 18.133], [5.811, 8.32, 24.586], [5.484, 3.065, 22.767], [10.333, 4.869, 15.293], [6.932, 2.105, 16.994], [9.601, 8.256, 20.704], [9.08, 6.021, 16.632], [2.961, 6.568, 22.569], [0.621, 9.589, 19.139], [5.487, 6.568, 22.771], [4.37, 1.315, 23.058], [0.562, 4.819, 24.583], [8.923, 6.18, 18.684], [8.21, 10.066, 22.574], [6.958, 10.066, 24.158], [9.62, 4.816, 23.058], [8.253, 8.316, 24.531], [10.448, 4.866, 19.395], [0.562, 8.313, 24.584], [2.83, 6.424, 20.497], [7.872, 6.598, 20.387], [3.205, 3.715, 18.564], [1.631, 8.494, 21.029], [5.578, 4.166, 17.127], [8.656, 0.472, 18.592], [8.209, 6.566, 22.575], [0.237, 6.565, 22.764], [5.81, 4.816, 24.582], [6.179, 10.077, 19.152], [9.932, 2.979, 19.061], [4.374, 4.816, 23.054], [5.808, 1.315, 24.584], [2.956, 3.062, 22.57], [3.001, 1.318, 24.533], [4.035, 4.834, 20.962], [8.206, 3.07, 22.574], [3.692, 6.603, 18.684], [5.489, 10.067, 22.765], [0.501, 5.174, 17.488], [2.172, 0.674, 17.451], [6.919, 3.548, 17.501], [2.324, 4.536, 15.981], [9.43, 8.868, 14.493], [8.063, 4.285, 16.81], [3.047, 9.08, 16.26], [10.305, 10.429, 16.414], [5.81, 8.443, 14.881], [0.843, 4.212, 16.262], [9.38, 9.303, 16.017], [5.983, 7.494, 16.022], [5.997, 8.327, 17.343], [7.335, 6.739, 15.924], [7.123, 3.601, 19.014], [6.88, 1.466, 20.784], [3.825, 8.358, 14.691], [7.928, 9.742, 16.164], [4.808, 6.505, 16.069], [0.49, 8.339, 19.999], [4.655, 0.399, 16.927], [5.896, 7.834, 13.197], [9.712, 7.989, 16.722], [3.311, 10.174, 17.231]]}, "structure_after_r2SCAN": {"cell_angstrom": [10.5, 10.5, 30.0], "elements": "O O O Si O O Si Si O O O O O O Si O O Si Si O O O Si O O Si Si Si Si O O O Si Si O O O O O O O O O Si O Si O O O O O O Si Si Si O Si O Si O Si O O Si O Si Si O O O O O O O Hf O O O Hf O O O Hf O O O O Hf Hf Hf O Hf Hf Hf O Hf Hf O Hf O Hf Hf O O O Hf Hf O O O O O Hf O O O Hf O O O Hf Hf O Hf O Hf Hf O O O O O O O O O Hf O O O O O O O O O P O O O O O O P P P O O O O Li O O P O Li O P", "tags": "001010111011001110000110000011110101011110001100110011000111111100001100212122211211121222112121112111212212211112122212222121111112221122221212111111111111111111111111", "positions_angstrom": [[1.993, 1.491, 9.009], [4.124, 2.274, 7.612], [1.902, 9.386, 12.345], [9.264, 4.665, 6.088], [8.584, 8.727, 10.005], [5.684, 2.677, 5.58], [4.763, 10.06, 9.653], [3.716, 4.087, 11.3], [8.257, 0.695, 10.579], [8.797, 4.752, 7.642], [7.4, 8.291, 12.362], [0.914, 5.769, 9.859], [2.145, 7.383, 8.072], [10.11, 0.345, 8.764], [6.438, 5.325, 10.671], [9.917, 9.067, 12.268], [3.476, 3.647, 9.779], [0.971, 0.713, 8.001], [4.201, 2.12, 6.006], [4.209, 0.537, 5.644], [8.827, 8.846, 6.097], [4.009, 2.764, 12.166], [8.719, 10.237, 9.354], [0.707, 1.694, 6.719], [6.186, 9.282, 6.077], [2.077, 8.446, 6.839], [9.853, 7.606, 6.407], [4.667, 9.713, 6.465], [4.811, 1.416, 11.792], [4.082, 8.024, 12.824], [7.628, 4.85, 11.675], [6.581, 4.573, 9.247], [0.854, 7.152, 9.036], [8.899, 3.849, 11.441], [7.365, 2.613, 7.711], [5.002, 5.079, 11.346], [4.688, 10.034, 8.053], [3.601, 9.242, 10.412], [0.886, 6.886, 12.285], [0.809, 8.346, 10.137], [4.192, 0.162, 12.575], [10.065, 7.369, 8.033], [2.804, 2.816, 5.433], [7.881, 3.848, 8.629], [4.735, 1.103, 10.185], [7.891, 1.226, 12.072], [1.689, 9.894, 7.444], [1.978, 3.761, 7.71], [10.277, 4.547, 11.854], [6.622, 6.884, 10.345], [3.549, 8.567, 6.164], [7.71, 10.076, 8.1], [3.502, 9.261, 12.067], [1.01, 5.497, 11.469], [2.926, 2.761, 8.579], [8.186, 3.61, 5.414], [1.425, 3.113, 6.325], [6.123, 9.429, 10.275], [8.606, 9.095, 13.149], [8.154, 0.135, 13.25], [7.187, 8.325, 10.718], [8.786, 2.532, 12.355], [6.354, 1.673, 12.162], [0.78, 8.418, 11.753], [9.304, 6.249, 5.671], [7.235, 2.443, 6.089], [7.643, 9.903, 6.49], [7.726, 0.898, 5.798], [8.843, 3.431, 9.866], [2.41, 4.821, 11.872], [0.268, 4.088, 5.754], [0.856, 7.983, 5.856], [7.544, 3.502, 24.793], [3.433, 6.868, 21.137], [1.0, 1.75, 24.417], [8.737, -0.126, 21.248], [7.542, 0.003, 24.789], [-0.472, 8.751, 23.032], [8.915, 7.0, 23.318], [3.274, -0.02, 21.162], [6.342, 7.058, 20.892], [-0.474, 1.752, 23.03], [6.083, -1.133, 17.653], [0.938, 0.144, 20.145], [8.364, 3.517, 21.142], [2.251, 8.758, 22.834], [0.204, 5.654, 19.726], [1.0, 8.751, 24.419], [1.001, 5.249, 24.413], [6.251, 5.25, 24.421], [-0.041, 1.491, 16.929], [2.312, 1.764, 20.631], [3.666, 7.002, 23.316], [2.017, 9.004, 20.657], [2.295, 7.002, 24.785], [7.12, 9.013, 20.699], [4.688, 6.82, 19.538], [5.592, 5.014, 19.657], [6.247, 1.75, 24.418], [0.876, 3.362, 20.739], [7.61, 1.45, 20.726], [3.264, 3.749, 17.569], [-0.148, 0.001, 24.845], [2.89, 8.243, 18.931], [2.295, 3.5, 24.784], [8.914, 0.001, 23.318], [-0.371, -0.1, 18.404], [5.103, 7.004, 24.846], [4.776, 1.749, 23.028], [9.756, 3.582, 15.537], [6.414, 0.783, 17.153], [8.916, 6.957, 20.962], [8.474, 4.773, 16.828], [2.253, 5.252, 22.83], [-0.062, 8.262, 19.373], [4.779, 5.252, 23.031], [3.662, -0.0, 23.318], [-0.146, 3.503, 24.843], [8.307, 4.978, 18.875], [7.502, 8.751, 22.834], [6.25, 8.751, 24.418], [8.912, 3.501, 23.318], [7.545, 7.001, 24.791], [9.764, 3.566, 19.635], [-0.146, 6.998, 24.844], [2.156, 5.105, 20.748], [7.212, 5.302, 20.598], [2.693, 2.33, 18.828], [0.928, 7.226, 21.321], [5.0, 2.807, 17.286], [7.903, -0.865, 18.871], [7.501, 5.251, 22.835], [-0.471, 5.25, 23.024], [5.102, 3.5, 24.842], [5.49, 8.743, 19.418], [9.292, 1.663, 19.325], [3.666, 3.5, 23.314], [5.1, 0.0, 24.844], [2.248, 1.746, 22.831], [2.293, 0.002, 24.794], [3.359, 3.527, 21.232], [7.498, 1.754, 22.834], [3.037, 5.243, 18.955], [4.781, 8.752, 23.025], [-0.116, 3.884, 17.754], [1.563, -0.577, 17.723], [6.354, 2.222, 17.669], [1.725, 3.228, 16.272], [8.95, 8.333, 14.529], [7.503, 3.003, 17.032], [2.517, 7.97, 16.378], [9.647, 9.196, 16.77], [5.178, 7.007, 15.014], [0.237, 2.93, 16.528], [8.773, 8.178, 16.083], [5.332, 6.173, 16.243], [5.331, 7.095, 17.52], [6.693, 5.436, 16.234], [6.516, 2.255, 19.194], [6.178, 0.171, 21.048], [3.417, 7.702, 14.678], [7.294, 8.471, 16.308], [4.183, 5.181, 16.396], [-0.186, 7.047, 20.274], [4.074, -0.782, 17.272], [5.682, 7.427, 13.318], [9.123, 6.728, 16.423], [2.733, 8.964, 17.463]]}, "run_times": ["melt and quench of 2 cells with the learned potential PET-MAD, 64 runs (168 atoms): 2,181 to 4,657 s each on 4 vCPUs (AMD EPYC, Intel Xeon).", "r²SCAN relaxation, 128 runs (168 atoms): 106 to 568 s each on 16 vCPUs (AMD EPYC, Intel Xeon).", "HSE06 single point, 4 runs (168 atoms): 390 to 736 s each on 16 vCPUs (AMD EPYC, Intel Xeon)."]}